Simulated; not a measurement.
{"formula": "V3Cr5", "space_group": "Cmmm", "property": "magnetic ground state among collinear orders", "method": {"name": "r²SCAN", "program": "dft", "known_error": "On metals of V to Ni other than oxides and halides in our tests, it told rightly whether a magnet has a net moment or is an antiferromagnet in 82 of 96, made strong magnets' net moments 14% too large on average, and gave moments to 13 of 22 that have no magnetic order. Its competing phases and elements may have used any of our builds. Put on one zero, their energies agreed within 0.13 meV per atom in nine of ten, but about one magnetic run in fifty ended in another state."}, "notes": ["The moments are spins alone, and a site's is that within a sphere whose radius is about 0.4 of its atom's shortest bond.", "A label such as V1 counts that element's sites, in the structure's order.", "Moments that are too large can reverse the polarisation's sign, as they do in iron.", "r²SCAN puts the magnetic metals Cr, Fe and Co too low in energy beside many of their compounds, so one that has been made can seem unstable, most of all where that element is among its competing phases.", "In our tests r²SCAN made most magnetic metals' net moments too large, a few by over half. A weak moment can be several times too large, and even a large one may not be real."], "caution": "Some of these results are doubtful; see the notes after them.", "values": {"magnetic_order": "ferrimagnetic", "kind_of_order_is_decided_in_this_method": true, "net_moment_μB_per_formula_unit": 1.96, "magnetisation_T": 0.22, "site_moments_μB": {"V1": -1.14, "V2": -1.17, "Cr1": -2.26, "Cr2": 1.97, "Cr3": 1.95}, "spin_polarisation_at_fermi_level_percent": -71, "list_of_orders": [{"order": "the ground state's order (spins opposed in all of the Cr3–V2 pairs at 2.53 Å, all of the Cr2–V1 pairs at 2.55 Å, all of the Cr1–Cr3 pairs at 2.56 Å, none of the Cr2–Cr3 pairs at 2.95 Å and none of the Cr3–Cr3 pairs at 4.15 Å)", "energy_meV_per_magnetic_atom": 0}, {"order": "spins opposed in all of the Cr3–V2 pairs at 2.53 Å, all of the Cr2–V1 pairs at 2.55 Å, half of the Cr1–Cr3 pairs at 2.56 Å, half of the Cr2–Cr3 pairs at 2.95 Å and none of the Cr3–Cr3 pairs at 4.15 Å (0.6 μB on V and 0.9 to 1.6 μB on Cr)", "energy_meV_per_magnetic_atom": 83}, {"order": "spins opposed in all of the Cr2–V1 pairs at 2.55 Å (0.7 μB on only 1/3 of the V and 1.5 μB on only 3/5 of the Cr)", "energy_meV_per_magnetic_atom": 85}]}, "structure": {"cell": {"a": 5.902, "b": 8.299, "c": 4.189}, "sites": [["V", "2a", 0, 0, 0], ["V", "4j", 0, 0.247, 0.5], ["Cr", "2b", 0.5, 0, 0], ["Cr", "4e", 0.25, 0.25, 0], ["Cr", "4h", 0.2511, 0, 0.5]], "relaxed_in": "r²SCAN", "starting_structure": "a calculated one, made by putting other elements into a structure from the Materials Project or the Crystallography Open Database and relaxing it with the learned potential PET-OMat"}, "ground_state": {"method": "r²SCAN", "program": "dft", "energy_above_hull_meV_per_atom": 33}, "notes_on_the_results": {"notes": ["By their coarse meshes of k-points, the list's energies can be several meV off.", "The polarisation is averaged over about 0.1 eV, and is negative since it favours the minority spin.", "Another structure of this formula, one from OQMD in space group P4/mmm, lies 6 meV per atom below the crystal.", "Spins are opposed in all of the Cr3–V2 pairs at 2.53 Å and in all of the Cr1–Cr2 pairs at 2.55 Å.", "This is the lowest state found from 65 collinear starts. The list's distances and energies, per V or Cr atom, are from rougher runs with fewer k-points, on the structure relaxed from parallel spins. Some spins of a parallel start turned over by themselves, so there is no relaxed parallel state to compare with. The list leaves out further states, from +99 up."]}}